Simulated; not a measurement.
{"formula": "MnInGaF6", "space_group": "P312", "property": "electronic permittivity and Born charges", "method": {"name": "HSE06 perturbation theory, with the ions held, on the structure from r²SCAN+U (U = 1.7 eV on Mn), in its magnetic order", "program": "dft", "known_error": "In our tests of HSE06 on 15 magnetic insulators, beside four in which it gave no value or didn't finish, the electronic permittivity was typically 6% from the measured one, and no crystal's mean error was much over 10%, except in two compounds of Eu, whose values were 20 and 51% too high."}, "notes": ["The indices and the reflectance, at normal incidence, hold well below the gap and above the vibrations, and the polarisability is by Clausius and Mossotti's relation. A single permittivity is a mean over directions, and the single index and the reflectance follow from the mean electronic permittivity. The principal indices are listed lowest first, and the birefringence is their spread.", "Tensors have x along a and y in the plane of a and b, and a Born tensor is that of the atom at its site's listed position, with a row for each direction of the field.", "The structure's stability wasn't tested in HSE06.", "The remaining notes are on the crystal's structure and ground state.", "In our tests on five chlorides and bromides, the gap in r²SCAN with a U was up to 1.5 eV too narrow. We have tested no fluoride, whose gap may be several eV too narrow.", "r²SCAN+U can choose the wrong magnetic order, or give one to a crystal that really has none."], "caution": "The crystal's structure or ground state is in some doubt; see the notes after the results.", "values": {"electronic_permittivity": 2.43, "refractive_index": 1.56, "principal_refractive_indices": [1.558, 1.559, 1.559], "birefringence": 0.001, "reflectance_below_the_gap": 0.048, "electronic_polarisability_Å3_per_formula_unit": 11.5, "electronic_permittivity_tensor": [[2.43, 0, 0], [0, 2.43, 0], [0, 0, 2.43]], "born_charges_e": [{"site": "Mn", "mean": 2.33, "tensor": [[2.51, 0, 0], [0, 2.51, 0], [0, 0, 1.98]]}, {"site": "In", "mean": 1.69, "tensor": [[1.48, 0, 0], [0, 1.48, 0], [0, 0, 2.13]]}, {"site": "Ga", "mean": 3.11, "tensor": [[3.21, 0, 0], [0, 3.21, 0], [0, 0, 2.92]]}, {"site": "F", "mean": -1.19, "tensor": [[-1.18, -0.08, 0.18], [-0.11, -1.22, -0.46], [0.16, -0.44, -1.17]]}]}, "structure": {"cell": {"a": 5.434, "c": 5.819}, "sites": [["Mn", "1a", 0, 0, 0], ["In", "1d", "1/3", "2/3", 0.5], ["Ga", "1e", "2/3", "1/3", 0], ["F", "6l", 0.3639, 0.0594, 0.8158]], "relaxed_in": "r²SCAN+U (U = 1.7 eV on Mn)", "starting_structure": "a calculated one from the Alexandria database"}, "ground_state": {"method": "r²SCAN+U", "program": "dft", "energy_above_hull_meV_per_atom": 32, "magnetic_order": "ferromagnetic", "kind_of_order_is_decided_in_this_method": false}, "notes_on_the_results": {"notes": ["The remaining notes are on the crystal's structure and ground state.", "The magnetic order is undecided, since the lowest states are too close to rank with confidence.", "The gap depends on the order: in r²SCAN+U and on the same k-points, another state, with opposed spins and no net moment, has a gap that is 0.21 eV wider."]}, "run_times": {"this_property": ["HSE06 single point (9 atoms, 3×3×3 k-mesh, spin-polarised): 16 s on 16 vCPUs (AMD EPYC).", "HSE06 DFPT permittivity and Born charges with their ground state (9 atoms, 3×3×3 k-mesh, further k-points of its own for the field's response, spin-polarised): 95 s on 16 vCPUs (AMD EPYC).", "Together these used 30 vCPU-minutes."]}}